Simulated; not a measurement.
{"formula": "Cs6HfS4", "space_group": "P6_3mc", "property": "relaxed structure and formation energy", "method": {"name": "r²SCAN+rVV10", "program": "dft"}, "notes": ["A learned potential took the relaxation's first steps, and DFT finished it. No distortion of lower symmetry was looked for, except any that an order of spins or orbitals brings, so the crystal may be unstable against one.", "The values with spin–orbit coupling rest on a further run, with no atom moved and the spins started along c. All the others leave it out.", "In our tests the cohesive energies of 22 transition metals missed by 0.4 eV per atom on average, and a compound carries its elements' errors in proportion.", "A label such as Cs1 counts that element's sites, in the structure's order.", "The formation energy is relative to bcc Cs, hcp Hf and orthorhombic S₈."], "caution": "Some of these results are doubtful; see the notes after them.", "structure": {"cell": {"a": 10.855, "c": 8.585}, "sites": [["Cs", "6c", 0.1334, 0.8666, 0], ["Cs", "6c", 0.4618, 0.5382, 0.3136], ["Hf", "2b", "1/3", "2/3", 0.7184], ["S", "2b", "1/3", "2/3", 0.0005], ["S", "6c", 0.2134, 0.7866, 0.6235]], "relaxed_in": "r²SCAN+rVV10", "before_relaxation": {"source": "a calculated one from the Alexandria database", "space_group": "P6_3mc", "cell": {"a": 11.57, "c": 8.572}, "sites": [["Cs", "6c", 0.1338, 0.8662, 0], ["Cs", "6c", 0.4629, 0.5371, 0.3303], ["Hf", "2b", "1/3", "2/3", 0.7387], ["S", "2b", "1/3", "2/3", 0.0221], ["S", "6c", 0.2207, 0.7793, 0.6401]]}}, "values": {"formation_energy_eV_per_atom": -1.324, "cohesive_energy_eV_per_atom": 3.47, "band_gap_eV": 0.0, "states_at_fermi_level_per_eV_per_atom": null, "unenhanced_sommerfeld_coefficient_mJ_per_K2_per_mol_of_atoms": null, "density_g_per_cm3": 4.19, "volume_Å3_per_atom": 39.82, "magnetic_order": "antiferromagnetic", "kind_of_order_is_decided_in_this_method": true, "net_moment_μB_per_formula_unit": 0.0, "formation_energy_with_spin_orbit_eV_per_atom": -1.324, "band_gap_with_spin_orbit_eV": 0.0, "states_at_fermi_level_with_spin_orbit_per_eV_per_atom": null, "dimensions_of_bonding": 3, "is_polar": true, "nearest_neighbours_Å": {"Hf–S": 2.4, "Cs–S": 3.54}, "neighbours": {"Cs1": "4 S (1 at 3.56, 2 at 3.67 and 1 at 3.76 Å) [CsS₄, with angles of 65, 98, 109 and 143°]", "Cs2": "6 S at 3.54 to 4.17 Å, 1 Hf at 3.94 Å and 6 Cs (2 at 4.13, 2 at 4.18 and 2 at 4.26 Å) [1 more Hf at 4.23 Å]", "Hf": "4 S (3 at 2.40 and 1 at 2.42 Å) [HfS₄ tetrahedron]", "S1": "1 Hf at 2.42 Å and 9 Cs (3 at 3.61, 3 at 3.76 and 3 at 4.17 Å)", "S2": "1 Hf at 2.40 Å and 7 Cs at 3.54 to 3.73 Å"}, "energy_above_hull_meV_per_atom": null}, "notes_on_the_results": {"notes": ["The energy above the hull has no value, since the competing phases weren't searched for spins that no one atom holds, which could lower them too. Nor were the elements, so the formation energy may be too low. The crystal's state without spin lies at least 60 meV per atom above the hull, by our list of measured and predicted phases in the same method, and perhaps much more.", "The spin density's absolute value adds up to 1.32 μB per formula unit, and the moments within atomic spheres, without their signs, to 0.22. Before it's relaxed, this state lies 6.9 meV per atom below the one without spin. Another pattern of the spins is too close in energy to rank, so the pattern is in doubt, and with it the bands near the Fermi level. DFT often gives a metal weak moments that the real one lacks, so this one's may not be real.", "The lowest ferromagnetic state lies 1.2 meV per atom above this one, with the full k-points and before either is relaxed.", "In its magnetic order, a distortion shifts atoms by up to 0.01 Å, which is averaged out in the structure that is given.", "No value is given for the states at the Fermi level or the Sommerfeld coefficient, since the states vary too steeply with energy there for an average to describe them."], "on_the_method": {"known_error": "On compounds with a large volume per atom in our tests, it missed measured formation enthalpies by 0.06 eV per atom and volumes by 1.7% on average. Its competing phases and elements may have used any of our builds. Put on one zero, their energies agreed within 0.13 meV per atom in nine of ten, but about one magnetic run in fifty ended in another state."}}, "run_times": {"relaxation_and_ground_state": ["The learned potential PET-MAD, first guess at the structure, which DFT may not use (22 atoms): 36 s on 4 vCPUs (Intel Xeon).", "r²SCAN+rVV10 single point, 3 runs (22 atoms): from 27 s (12 k-points, spin-polarised) to 76 s (4×4×4 k-mesh, spin-polarised, light settings) on 4 vCPUs (Intel Xeon 6975P-C), summing to 2.5 min.", "r²SCAN+rVV10 relaxation, 2 runs (22 atoms): 67 s (150 k-points, 2 steps) and 1.9 min (80 k-points, 6 steps) on 4 vCPUs (Intel Xeon).", "r²SCAN+rVV10 single point, 10 runs: from 2.3 min to 7.4 min (both of those: 22 atoms, 4×4×4 k-mesh, spin-polarised, light settings) on 4 vCPUs (Intel Xeon), summing to 40 min.", "r²SCAN+rVV10 single point, 7 runs (spin-polarised): from 1.9 min (22 atoms, 288 k-points) to 11 min (44 atoms, 108 k-points) on 16 vCPUs (Intel Xeon), summing to 33 min.", "r²SCAN+rVV10 single point (22 atoms, 6×6×6 k-mesh, spin-polarised): 2.2 h on 4 vCPUs (Intel Xeon).", "r²SCAN+rVV10 relaxation (44 atoms, 108 k-points, spin-polarised, 5 steps): 5.3 min on 16 vCPUs (Intel Xeon).", "r²SCAN+rVV10 single point with band energies (44 atoms, 108 k-points, bands at 24 k-points, spin-polarised): 4.1 min on 16 vCPUs (Intel Xeon).", "r²SCAN+rVV10 single point with density of states (44 atoms, 18 k-points, 144-point k-mesh for the density of states, spin-polarised): 2.5 min on 16 vCPUs (Intel Xeon).", "r²SCAN+rVV10+SOC single point with density of states (44 atoms, 18 k-points, 144-point k-mesh for the density of states): 1.7 h on 16 vCPUs (Intel Xeon).", "Together these used 51 vCPU-hours."]}}